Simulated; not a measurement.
{"material": "amorphous Ta₀.₇Ca₀.₃O₁.₂₅N₀.₅₃ on monolayer MoS₂", "family": "amorphous insulators on monolayer channels", "design": {"channel": "MoS2", "host": "Ta", "guest": "Ca", "share": 0.3, "nitrogen": 0.3}, "what": "band alignment of amorphous Ta₀.₇Ca₀.₃O₁.₂₅N₀.₅₃ and monolayer MoS₂, as the mean of 16 stacks", "method": "A stack is periodic, with one perfect trigonal prismatic sheet of 12 formula units between the two faces of a film of the insulator. The film was melted and quenched alone by the learned potential PET-MAD, with every mass set to 25 u, and four hydrogens on each face, which extra anions balance (two H₂O in an oxide). Restraints kept it within 21 Å, the anions apart, and each hydrogen on an anion near its face. That potential, with D3's dispersion, laid the sheet on the film and set the stack's height. Then r²SCAN+rVV10 relaxed its atoms for up to about eight steps at Γ, and r²SCAN at one other k-point lined up the sheet and the film's middle by the potentials at their atoms. The insulator's edges are medians over 6 cells of the glass alone, which PET-MAD quenched and r²SCAN relaxed. They are from PBE0 with 1/ε∞ of exact exchange, in one snapshot of PET-MAD's zero-point and 300 K vibrations. The sheet is cut from the 2H crystal, as r²SCAN+rVV10 relaxes that. Its edges are the free sheet's in HSE06, each moved as spin–orbit coupling moves r²SCAN's. The code is our DFT code, but for the crystal, the spin–orbit shifts and the glass's ε∞, which are VASP's. The optical permittivity is from r²SCAN in VASP.", "check_against_measurements": {"summary": "This method failed its check, against 20 barriers for holes by photoemission on MoS₂ and WS₂ of one or more layers. A change of insulator was 1.31 eV off (root mean square), where 0.5 was allowed and predicting no change gives 1.28. The values were 1.0 eV off, and the worst, one each of TiO₂ and ZnO, 2.5 eV. Three changes of channel on silica were 0.95 eV off, against 0.57. Six conduction edges by internal photoemission were from 0.4 eV too low to 1.4 eV too high. These figures are from before hydrogen was tethered to the anions in the melt. The channel's gap, which the barrier for electrons subtracts, is unchecked, as are the density, the permittivity and the bonds.", "properties": {}}, "caveats": ["The barriers rest on the dipoles of the film's faces, which the potential and the assumed amount of hydrogen set, and the standard errors leave that out. The potential feels no long-range field, and nothing keeps a film unpolarised. So a stack's barriers are for the film's middle, between faces whose own can differ by 2 eV. An insulator that is grown on a sheet may meet it quite differently, and its screening of the sheet's gap isn't included.", "A stack has a gap if r²SCAN gives it over 0.3 eV at its one k-point. The others are averaged in, and the mean is unsound if they are the majority.", "By our own rule, a cell is partly crystallised if its cations' strongest Bragg peak is over half a perfect crystal's. Glassy ones have 0.15 to 0.4 of it, and some lie between.", "The hybrid's gaps of these glasses can miss those of real films by about 2 eV either way. Silica's is 9.9 eV against a measured 8.9 (Afanas'ev and Stesmans, 2000).", "The quick quench leaves defects in some films, such as molecules of water, or silicon with under four anions."], "percent_of_stacks_with_a_gap": 100.0, "channel_gap_ev": 2.088, "values": {"electron_barrier_ev": 1.425, "hole_barrier_ev": 0.685, "insulator_gap_ev": 4.198, "density_g_cm3": 6.624, "optical_permittivity": 4.399}, "standard_errors_of_sampling": {"electron_barrier_ev": 0.141, "hole_barrier_ev": 0.119, "insulator_gap_ev": 0.089, "density_g_cm3": 0.069, "optical_permittivity": 0.08}, "standard_deviation_between_stacks_ev": 0.457, "with_the_glass_edges_from": {"r2scan": {"electron_barrier_ev": 1.016, "hole_barrier_ev": -0.074}, "hse06": {"electron_barrier_ev": 1.335, "hole_barrier_ev": 0.431}, "dielectric_dependent_pbe0_at_rest": {"electron_barrier_ev": 1.647, "hole_barrier_ev": 0.737}}, "partly_crystallised_but_counted_with_the_rest": {"stacks": "0 of 16", "cells_of_the_glass": "0 of 6"}, "estimate_for_four_sheets": {"how": "No such stack was calculated. Four free sheets' edges are placed by the potentials at their outermost sheet's atoms, in the monolayer's line-up. They are from a 6×6 k-mesh, which can widen the gap by about 0.1 eV.", "electron_barrier_ev": 1.433, "hole_barrier_ev": 1.225, "channel_gap_ev": 1.541}, "definitions": "The barrier for holes is the channel's valence edge less the insulator's, and that for electrons is the insulator's conduction edge less the channel's. By our own rule, the glass's valence edge passes over one filled level for every 20 anions, which in oxides usually puts it 0.2 to 0.7 eV under the highest, and with nitrogen can put it further. Its conduction edge passes over up to as many empty levels that are spread over fewer than ten atoms.", "run_times": ["r²SCAN and HSE06 on the channel in our DFT code, 2 runs (3 to 12 atoms): 8 to 30 s each on 16 vCPUs (AMD EPYC, Intel Xeon).", "melt, quench and vibrations of the glass with PET-MAD, 6 runs (103 atoms): 1,207 to 2,504 s each on 4 vCPUs (AMD EPYC, Intel Xeon).", "r²SCAN relaxation of the glass in our DFT code, 6 runs (103 atoms): 112 to 318 s each on 16 vCPUs (AMD EPYC, Intel Xeon).", "levels of the glass in our DFT code, once with HSE06 and twice with dielectric-dependent PBE0, 6 runs (103 atoms): 246 to 1,634 s each on 16 vCPUs (AMD EPYC, Intel Xeon).", "melt and quench of the film with PET-MAD, 16 runs (123 atoms): 855 to 2,671 s each on 4 vCPUs (AMD EPYC, Intel Xeon).", "relaxation of the sheet on the film with PET-MAD and D3, 16 runs (159 atoms): 214 to 642 s each on 4 vCPUs (AMD EPYC, Intel Xeon).", "r²SCAN+rVV10 relaxation of the stack in our DFT code, 16 runs (159 atoms): 57 to 133 s each on 16 vCPUs (AMD EPYC, Intel Xeon)."]}